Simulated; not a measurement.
{"formula": "Ba2RhPt3Bi4", "space_group": "P-4m2", "property": "plasma frequency and Fermi velocity", "method": {"name": "r²SCAN+rVV10", "program": "The DFT code and BoltzTraP2 26.3.1", "known_error": "In our tests on 28 metals, its plasma frequencies missed the measured ones by 13% in the median and were mostly too high, most of all in the magnets Fe and FeSn, at 1.7 and 2.6 times the measured."}, "notes": ["BoltzTraP2 interpolated the bands from 540 irreducible k-points. The sums over the Fermi surface are at 300 K, without spin–orbit coupling. The plasma frequency is Drude's, unscreened. All electrons are taken to have one mean free path λ, which isn't calculated. Correlations that make electrons heavier are left out."], "structure": {"cell": {"a": 4.903, "c": 10.718}, "sites": [["Ba", "2g", 0, 0.5, 0.2429], ["Rh", "1a", 0, 0, 0], ["Pt", "1b", 0.5, 0.5, 0], ["Pt", "2g", 0, 0.5, 0.6245], ["Bi", "1c", 0.5, 0.5, 0.5], ["Bi", "1d", 0, 0, 0.5], ["Bi", "2g", 0, 0.5, 0.8823]], "relaxed_in": "r²SCAN+rVV10", "starting_structure": "a calculated one from the Alexandria database"}, "values": {"plasma_frequency_eV": 3.87, "rms_fermi_velocity_1e5_m_per_s": 5.01, "resistivity_times_mean_free_path_1e-16_ohm_m2": 17.9, "lowest_plasma_frequency_eV": 1.99, "highest_plasma_frequency_eV": 4.53, "resistivity_times_mean_free_path_along_best_axis_1e-16_ohm_m2": 13.1, "resistivity_times_mean_free_path_along_worst_axis_1e-16_ohm_m2": 67.7}, "ground_state": {"method": "r²SCAN+rVV10", "program": "dft", "energy_above_hull_meV_per_atom": 22, "magnetic_order": "none"}, "notes_on_the_results": {"notes": ["The plasma frequency is 4.53 eV in the ab plane and 1.99 along c, with a root mean square of 3.87. On their own k-mesh, these sums have 0.59 states per eV and atom at the Fermi level.", "The resistivity times λ is 13.1 × 10⁻¹⁶ Ω m² in the ab plane and 67.7 along c, with a harmonic mean of 17.9."]}, "run_times": {"this_property": ["r²SCAN+rVV10 single point with band energies, 7 runs (10 atoms, 192 k-points): from 10 s (bands at 40 k-points) to 47 s (bands at 320 k-points) on 16 vCPUs (AMD EPYC), summing to 3.6 min.", "BoltzTraP2, band interpolation and Boltzmann transport, 4 runs (10 atoms, 5 bands): from 4 s (40 irreducible k-points) to 6 s (540 irreducible k-points) on 4 vCPUs (AMD EPYC), summing to 18 s.", "Together these used 59 vCPU-minutes."]}}